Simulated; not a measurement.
{"formula": "Li6Nb2O7", "space_group": "P-1", "property": "point defect", "of": {"defect": "O vacancy", "site": ["O", "2i", 0.0015, 0.4837, 0.2298]}, "method": {"name": "DD-RSH-CAM supercell at one k-point, with the atoms held where r²SCAN left them after a search in PBEsol, and corrected for its size", "program": "VASP 6.6.1, with our DFT code for the band gap and the permittivities, and pydefect 0.10.1 for the correction", "known_error": "Seven anion vacancies' levels were 0.2 eV from measured ones on average."}, "notes": ["VASP then ran DD-RSH-CAM on four of the defect's structures and on the perfect cell, with the atoms held. Those are the states that were stable in r²SCAN or might become so, and the hybrid hasn't tested any other charge. The valence-band top is the perfect cell's highest level, moved by r²SCAN's step from its k-point to the true top, and the gap of 2.1 eV is DD-RSH-CAM's by our DFT code. DD-RSH-CAM's share of exact exchange falls from 100% at short range to 21% at long range, which is the inverse of the crystal's electronic permittivity, and is half way between at 0.4 Å. Where a band edge is made of d levels whose shell isn't full, DD-RSH-CAM's gap can be far too wide: by 1 to 3 eV in the monoxides from MnO to NiO (Liu et al., 2020, J. Phys.: Condens. Matter 32, 015502). In our tests it is 0.7 eV too wide in TiO₂, whose shell is empty, and in LiCoO₂, whose cobalt has no moment, it is 6.5 eV where HSE06 gives 4.2."], "caution": "Some of these results are doubtful; see the notes after them.", "values": {"host_band_gap_eV": 2.13, "stable_charges": null, "transition_levels": [{"charges": "+2/0", "above_valence_band_eV": null, "below_conduction_band_eV": null}, {"charges": "0/-1", "above_valence_band_eV": null, "below_conduction_band_eV": null}]}, "structure": {"cell": {"a": 5.154, "b": 5.253, "c": 5.937, "alpha": 85.35, "beta": 70.21, "gamma": 76.77}, "sites": [["Li", "2i", 0.2507, 0.5789, 0.4518], ["Li", "2i", 0.2565, 0.1155, 0.1548], ["Li", "2i", 0.3135, 0.1348, 0.688], ["Nb", "2i", 0.2732, 0.6286, 0.9397], ["O", "1a", 0, 0, 0], ["O", "2i", 0.0015, 0.4837, 0.2298], ["O", "2i", 0.4698, 0.7561, 0.1458], ["O", "2i", 0.4877, 0.7522, 0.6389]], "relaxed_in": "r²SCAN", "starting_structure": "a calculated one from the Open Quantum Materials Database"}, "ground_state": {"method": "r²SCAN", "program": "our DFT code", "energy_above_hull_meV_per_atom": 66, "magnetic_order": "none"}, "notes_on_the_results": {"notes": ["By its imaginary polar vibration the perfect crystal would distort at 0 K, and these numbers are for the undistorted form.", "Charges from +2 to −2 were calculated, in a supercell of 90 atoms whose images lie 9.6 Å apart. There, at one mean-value k-point, away from Γ, VASP relaxed 14 defect structures with PBEsol, and then, with r²SCAN, the best at each charge that the defect held. A relaxation stops, often at its first step in the second functional, once it is predicted to gain under 4 meV more in the first or 8 meV in the second, and that gain is counted. One that runs out of steps may have up to 50 meV left. The size correction (after Kumagai and Oba) uses a static permittivity taken as 13 to over 200 by axis. In our DFT code's perturbation theory with r²SCAN a polar vibration is imaginary, at 50i cm⁻¹, so the crystal has no static permittivity of its own, and that vibration is taken as real and very soft. Of three sites it is on the one that is lowest at a charge of 0, by 0.28 and 0.66 eV in PBEsol. Its other charges were started only there, and on another site its levels may differ. Of the four sites that O has, only three were calculated.", "As the Fermi level rises through the gap, the defect's charge seems to go from +2 to 0, then −1. (+2/0) isn't settled: at a charge of +1, its electron might trap itself in so polar a crystal, and no distortion that would trap it was calculated. Whatever that state's energy, the charges +2 and 0 cross 1.19 eV above the valence-band top and 0.94 eV below the conduction-band bottom. The charge of 0 may not be stable at all, since the state at a charge of +1 may lie lower. (0/−1) isn't settled, and came out 1.60 eV above the valence-band top and 0.53 eV below the conduction-band bottom.", "Counting from the valence-band top, the study from r²SCAN's energies, in HSE06's gap of 1.3 eV, has (+2/0) unsettled at 0.63 eV; (0/−1) at 1.03 eV. That puts (0/−1) 0.26 eV below HSE06's conduction-band bottom.", "At a charge of 0, its 4 nearest Li (at first 1.95 to 2.28 Å away) move about 0.15 Å outwards, and its 2 nearest Nb (at first 2.04 to 2.19 Å away) move about 0.05 Å inwards. At a charge of −1, with one unpaired electron and 56% of the atoms' spin on one Nb, its 4 nearest Li (at first 1.95 to 2.28 Å away) move about 0.1 Å outwards, and its 2 nearest Nb (at first 2.04 to 2.19 Å away) move about 0.1 Å inwards. At a charge of +2, its 4 nearest Li (at first 1.95 to 2.28 Å away) move about 0.1 Å outwards, and its 2 nearest Nb (at first 2.04 to 2.19 Å away) move about 0.05 Å inwards.", "At a charge of −2, DD-RSH-CAM leaves a force of 0.9 eV/Å, net of any in the perfect cell, on an atom of a localised state that misses being stable by 0.25 eV, so that state might gain up to some tenths of an eV by relaxing.", "The remaining notes are on the crystal's structure and ground state.", "In r²SCAN, a gap as narrow as this crystal's is often half the real one, or less."]}, "run_times": {"this_property": ["Our DFT code, r²SCAN DFPT permittivity and Born charges with their ground state (15 atoms, 280 k-points, further k-points of its own for the field's response): 2.6 min on 16 vCPUs (AMD EPYC).", "Our DFT code, RPA@r²SCAN dielectric matrix at one q-point with its ground state (15 atoms, 4 k-points, 1,322 empty bands, 150 eV screening cutoff): 14 s on 16 vCPUs (AMD EPYC).", "Our DFT code, DD-RSH-CAM single point (15 atoms, 120 k-points): 2.1 min on 16 vCPUs (Intel Xeon Platinum 8488C).", "Our DFT code, DD-RSH-CAM's screened stand-in single point with band energies (15 atoms, 120 k-points, bands at 3 k-points): 2.6 min on 16 vCPUs (AMD EPYC).", "Our DFT code, r²SCAN single point (15 atoms, 72 k-points): 6 s on 4 vCPUs (AMD EPYC).", "Our DFT code, HSE06 single point with band energies (15 atoms, 120 k-points, bands at 3 k-points): 2.5 min on 16 vCPUs (AMD EPYC).", "Our DFT code, r²SCAN single point with band energies (15 atoms, 144 k-points, bands at 4 k-points): 20 s on 4 vCPUs (Intel Xeon 6975P-C).", "Our DFT code, r²SCAN DFPT Γ-point phonons, permittivity and Born charges with their ground state (15 atoms, 280 k-points, further k-points of its own for the field's response): 3.1 min on 16 vCPUs (AMD EPYC).", "pydefect, finite-size charge corrections, 17 runs: 3 to 5 s each on 4 vCPUs, summing to 60 s.", "Its runs, timed or not, include those on the perfect crystal, and the semilocal search for the defect's structures."]}}